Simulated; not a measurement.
{"formula": "Ba3ZnSb2O9", "space_group": "P6_3/mmc", "property": "relaxed structure and ground state", "method": {"name": "revPBE+D3", "program": "dft", "in_general": "The crystal is relaxed with density functional theory in a plane-wave PAW code, using revPBE+D3, with spin. That is revPBE, a GGA functional, with the D3(BJ) correction for dispersion forces. DFT starts from a learned potential's guess (PET-MAD or PET-OMat) where that lies near the starting structure, and from the starting structure too where the guess goes far. A few collinear magnetic orders are tried wherever a moment survives, and the relaxation keeps the starting symmetry unless such an order lowers it. All this is at 0 K, for perfectly ordered crystals, without zero-point energy, spin–orbit coupling or a Hubbard U."}, "structure": {"cell": {"a": 5.881, "c": 14.583}, "sites": [["Ba", "2b", 0, 0, 0.25], ["Ba", "4f", "1/3", "2/3", 0.0876], ["Zn", "2a", 0, 0, 0], ["Sb", "4f", "1/3", "2/3", 0.6517], ["O", "6h", 0.5161, 0.0322, 0.25], ["O", "12k", 0.1684, 0.3368, 0.584]], "relaxed_in": "revPBE+D3", "starting_structure": "a measured one from the Crystallography Open Database", "before_relaxation": {"space_group": "P6_3/mmc", "cell": {"a": 5.854, "c": 14.45}, "sites": [["Ba", "2b", 0, 0, 0.25], ["Ba", "4f", "1/3", "2/3", 0.0898], ["Zn", "2a", 0, 0, 0], ["Sb", "4f", "1/3", "2/3", 0.6518], ["O", "6h", 0.5191, 0.0382, 0.25], ["O", "12k", 0.1693, 0.3386, 0.5843]]}}, "values": {"volume_Å3_per_atom": 14.56, "density_g_per_cm3": 6.57, "formation_energy_eV_per_atom": -2.085, "band_gap_eV": 2.27, "least_direct_gap_eV": 2.27, "magnetic_order": "none"}, "measured": ["Measured at an unlisted temperature: a = 5.854 Å and c = 14.450 Å (Lufaso et al., Chemistry of Materials, 2005; COD 4000605). The relaxed volume is 1.9% larger. In the measured cell, the relaxed fractional coordinates put every atom within 0.04 Å of its measured place."], "notes_on_the_results": {"notes": ["Relaxed Ba₃ZnSb₂O₉: space group P6_3/mmc, 30 atoms in the primitive cell, 14.56 Å³ per atom, 6.57 g/cm³", "Neighbours: Ba1 has 12 O (6 at 2.95 and 6 at 2.97 Å) [BaO₁₂ anticuboctahedron]. Ba2 has 12 O (6 at 2.94 and 6 at 3.01 Å) [BaO₁₂ cuboctahedron]. Zn has 6 O at 2.11 Å [ZnO₆ octahedron]. Sb has 6 O (3 at 1.95 and 3 at 2.10 Å) [SbO₆ octahedron, angles 78 to 97°]. O1 has 2 Sb at 2.10 Å (86° apart) and 4 Ba (2 at 2.95 and 2 at 3.01 Å). O2 has 1 Sb at 1.95 Å, 1 Zn at 2.11 Å (Sb–O–Zn 175°) and 4 Ba (2 at 2.94, 1 at 2.97 and 1 at 3.01 Å). The shortest Sb–Sb distance is 2.87 Å, Ba–Sb 3.49 Å and Ba–Zn 3.63 Å.", "Formation energy: −2.085 eV per atom, from bcc Ba (space group Im-3m), hcp Zn (space group P6_3/mmc), rhombohedral Sb (space group R-3m) and O₂ molecules.", "Magnetism: no moments survive from a start with parallel spins.", "Band gap (revPBE+D3): 2.27 eV, direct, at Γ."]}, "run_times": {"this_calculation": ["revPBE+D3 single point, 2 runs (30 atoms): 26 s (32 k-points, spin-polarised) and 69 s (147 k-points) on 4 vCPUs (Intel Xeon).", "revPBE+D3 relaxation (30 atoms, 32 k-points, 7 steps): 27 s on 4 vCPUs (Intel Xeon).", "revPBE+D3 single point with band energies (30 atoms, 32 k-points, bands at 40 k-points): 38 s on 16 vCPUs (Intel Xeon).", "revPBE+D3 single point with band energies (30 atoms, 32 k-points, bands at 3 k-points): 17 s on 4 vCPUs (Intel Xeon).", "s-dftd3, D3 dispersion energies at several volumes (30 atoms): 1 s on 4 vCPUs (Intel Xeon).", "Together these used 19 vCPU-minutes."]}}